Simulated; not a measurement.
{"formula": "NaLiBe2F6", "space_group": "C2/c", "property": "effective masses", "method": {"name": "r²SCAN without spin–orbit coupling or phonons, as the bare bands' conductivity masses, averaged over each edge's carriers at 300 K", "program": "The DFT code and BoltzTraP2 26.3.1", "known_error": "We have no test on bands as narrow as its holes', whose masses depend strongly on the functional, and whose real carriers often hop as small polarons, while in our tests the electrons' masses of 12 semiconductors were 8% off HSE06's."}, "notes": ["A carrier's mass is the harmonic mean over directions.", "The distance to the next band is the least at one k-point, among the states within 0.1 eV of the edge.", "Values are capped at 50 mₑ. A heavier mass is only rough, and the interpolation's noise can make it far too light.", "Coordinates of k are in the reciprocal axes of the conventional cell.", "The remaining notes are on the crystal's structure and ground state.", "The gap of a halide in r²SCAN is typically 25 to 35% too narrow, by our tests."], "caution": "The crystal's structure or ground state is in some doubt; see the notes after the results.", "structure": {"cell": {"a": 9.498, "b": 9.421, "c": 5.196, "beta": 109.8}, "sites": [["Na", "4e", 0, 0.1053, 0.25], ["Li", "4e", 0, 0.7666, 0.25], ["Be", "8f", 0.1955, 0.4178, 0.2044], ["F", "8f", 0.1157, 0.2782, 0.1052], ["F", "8f", 0.1317, 0.0943, 0.69], ["F", "8f", 0.1511, 0.4763, 0.4527]], "relaxed_in": "r²SCAN", "starting_structure": "a calculated one from the Alexandria database"}, "values": {"electron_mass_mₑ": 0.67, "electron_masses_by_direction_mₑ": {"normal to the ab plane": 0.66, "along b": 0.66, "along a": 0.7}, "electron_density_of_states_mass_mₑ": 0.67, "effective_density_of_conduction_states_at_300_K_per_cm3": 1.4e+19, "conduction_bottom_at": "Γ", "distance_to_the_next_conduction_band_eV": 2.85, "hole_mass_mₑ": 13, "hole_masses_by_direction_mₑ": {"at 20° from a": 5.0, "along b": "over 50", "at 20° from the normal to the ab plane": "over 50"}, "hole_density_of_states_mass_mₑ": 20, "effective_density_of_valence_states_at_300_K_per_cm3": 2.2e+21, "valence_top_at": "zone-boundary point k = (0, 1, 0)", "distance_to_the_next_valence_band_eV": 0.0}, "ground_state": {"method": "r²SCAN", "program": "dft", "energy_above_hull_meV_per_atom": 22, "magnetic_order": "none"}, "notes_on_the_results": {"notes": ["Holes, whose edge lies at the zone-boundary point k = (0, 1, 0): 5.03 mₑ at 20° from a, 72 along b and 91 at 20° from the normal to the ab plane, with a harmonic mean of 13.4. Their density-of-states mass, with all bands and valleys, is 19.8 mₑ. At the edge's own wavevector, the next band lies 0.07 eV lower. Among the states within 0.1 eV of the edge, that vertical distance falls to zero.", "The remaining notes are on the crystal's structure and ground state.", "The crystal lies 22 meV per atom above another structure of this formula, one from our own calculations in space group C2/c too but with its atoms arranged differently."]}, "run_times": {"this_property": ["r²SCAN single point with band energies, 5 runs (20 atoms, 45 k-points): from 10 s (bands at 84 k-points) to 22 s (bands at 301 k-points) on 16 vCPUs (Intel Xeon), summing to 79 s.", "BoltzTraP2, band interpolation and Boltzmann transport (20 atoms, 11 bands, 610 irreducible k-points): 12 s on 4 vCPUs (AMD EPYC).", "Together these used 22 vCPU-minutes."]}}